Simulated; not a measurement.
{"formula": "TiIrTe4", "space_group": "P2/m", "property": "relaxed structure and formation energy", "method": {"name": "r²SCAN+rVV10", "program": "dft", "known_error": "On layered crystals in our tests, it missed measured formation enthalpies by 0.08 eV per atom and volumes by 1.9% on average. Its competing phases and elements may have used any of our builds. Put on one zero, their energies agreed within 0.13 meV per atom in nine of ten, but about one magnetic run in fifty ended in another state."}, "notes": ["The values with spin–orbit coupling rest on a further run, with no atom moved. All the others leave it out.", "The hull is built from a list of measured and predicted phases of these elements, in the same method. Most of those were relaxed by a learned potential and then loosely by DFT, which in a few left the potential's cell as it was.", "In our tests the cohesive energies of 22 transition metals missed by 0.4 eV per atom on average, and a compound carries its elements' errors in proportion.", "The states at the Fermi level are averaged over about 0.1 eV.", "A label such as Te1 counts that element's sites, in the structure's order.", "Our list of phases has no other structure of this formula, so none was compared."], "structure": {"cell": {"a": 6.243, "b": 3.827, "c": 6.732, "beta": 92.06}, "sites": [["Ti", "1a", 0, 0, 0], ["Ir", "1e", 0.5, 0.5, 0], ["Te", "2m", 0.3424, 0, 0.7587], ["Te", "2n", 0.1748, 0.5, 0.2544]], "relaxed_in": "r²SCAN+rVV10", "before_relaxation": {"source": "a calculated one from the Alexandria database", "space_group": "P2/m", "cell": {"a": 6.201, "b": 3.812, "c": 7.361, "beta": 91.7}, "sites": [["Ti", "1a", 0, 0, 0], ["Ir", "1e", 0.5, 0.5, 0], ["Te", "2m", 0.3447, 0, 0.7731], ["Te", "2n", 0.1736, 0.5, 0.2384]]}}, "values": {"formation_energy_eV_per_atom": -0.488, "energy_above_hull_meV_per_atom": 98, "cohesive_energy_eV_per_atom": 4.24, "band_gap_eV": 0.0, "states_at_fermi_level_per_eV_per_atom": 0.48, "unenhanced_sommerfeld_coefficient_mJ_per_K2_per_mol_of_atoms": 1.14, "density_g_per_cm3": 7.75, "volume_Å3_per_atom": 26.79, "magnetic_order": "none", "formation_energy_with_spin_orbit_eV_per_atom": -0.482, "band_gap_with_spin_orbit_eV": 0.0, "states_at_fermi_level_with_spin_orbit_per_eV_per_atom": 0.48, "dimensions_of_bonding": 2, "is_polar": false, "nearest_neighbours_Å": {"Ir–Te": 2.67, "Ti–Te": 2.73}, "neighbours": {"Ti": "6 Te (2 at 2.73 and 4 at 2.77 Å) [TiTe₆ octahedron, angles 86 to 94°]", "Ir": "6 Te (4 at 2.67 and 2 at 2.70 Å) [IrTe₆ octahedron, angles 83 to 97°]", "Te1": "2 Ir at 2.67 Å and 1 Ti at 2.73 Å", "Te2": "1 Ir at 2.70 Å and 2 Ti at 2.77 Å"}, "shortest_distances_of_other_pairs_Å": {"Ti–Ir": 3.66, "Ti–Ti": 3.83, "Ir–Ir": 3.83}, "lowest_mixture_of_other_formulas": [{"formula": "IrTe2", "space_group": "C2/m", "share_of_atoms": 0.5, "formation_energy_eV_per_atom": -0.341, "structure_is_from": "the Materials Project"}, {"formula": "TiTe2", "space_group": "P-3m1", "share_of_atoms": 0.5, "formation_energy_eV_per_atom": -0.83, "structure_is_from": "the Materials Project"}], "energy_above_that_mixture_meV_per_atom": 98}, "notes_on_the_results": {"notes": ["DFT reaches this structure both by itself and after a learned potential has taken the relaxation's first steps. No distortion of lower symmetry was looked for, except any that an order of spins or orbitals brings, so the crystal may be unstable against one.", "Through its 6 Te, Ti shares edges with 2 Ti and 4 Ir. Through its 6 Te, Ir shares edges with 4 Ti and 2 Ir.", "The strongest bonds, judged by their lengths, form layers, and the shortest contact between those is Te–Te at 4.00 Å.", "The formation energy is relative to ω-Ti (lower in r²SCAN+rVV10 than its usual form), fcc Ir and trigonal Te.", "No lower state came from starting with parallel or opposed spins."]}, "run_times": {"relaxation_and_ground_state": ["The learned potential PET-MAD, first guess at the structure, which DFT may not use (6 atoms): 14 s on 4 vCPUs (AMD EPYC).", "r²SCAN+rVV10 single point, 6 runs (6 atoms): from 10 s (216 k-points, light settings) to 13 s (48 k-points, spin-polarised) on 4 vCPUs (AMD EPYC), summing to 69 s.", "r²SCAN+rVV10 single point, 7 runs (spin-polarised, light settings): from 6 s (6 atoms, 216 k-points) to 16 s (12 atoms, 120 k-points) on 16 vCPUs (AMD EPYC), summing to 68 s.", "r²SCAN+rVV10 relaxation, 4 runs (6 atoms): from 12 s (90 k-points, spin-polarised, 6 steps) to 18 s (540 k-points, 6 steps) on 16 vCPUs (AMD EPYC), summing to 59 s.", "r²SCAN+rVV10 relaxation (6 atoms, 90 k-points, 5 steps): 18 s on 4 vCPUs (AMD EPYC).", "r²SCAN+rVV10 single point with band energies (6 atoms, 280 k-points, bands at 384 k-points): 10 s on 16 vCPUs (AMD EPYC).", "r²SCAN+rVV10 single point with density of states (6 atoms, 128 k-points, 1,024-point k-mesh for the density of states): 9 s on 16 vCPUs (AMD EPYC).", "r²SCAN+rVV10+SOC single point with density of states (6 atoms, 128 k-points, 1,024-point k-mesh for the density of states): 25 s on 16 vCPUs (AMD EPYC).", "Together these used 52 vCPU-minutes."]}}